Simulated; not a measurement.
{"material": "amorphous SiO₂/largely crystalline HfO₂ with an oxide layer of 50% B and 50% Zr", "family": "dipole layers between amorphous silica and largely crystalline hafnia", "design": {"dopant": "B", "codopant": "Zr", "share": 50}, "added_cations_1e14_per_cm2": {"B": 3.63, "Zr": 3.63}, "method": "Learned potentials made this structure. NEP89 quenched the two films, and PET-MAD relaxed them, and then, with every mass set to 25 u, melted the middle of the stack at 5000 K, held it at 3200 K for 4.5 ps, cooled it to 1400 K in 9 ps and then to 100 K, and relaxed it. r²SCAN at 500 eV (PAW, Γ point, dipole correction) then relaxed it for up to 12 steps, towards 0.12 eV/Å. Atoms tagged 0 stayed where the potentials put them, and those tagged 2 moved as one body. The undoped stacks' and crystalline oxides' values were calculated beforehand in the DFT code, with the same PAW files. A threshold shift is the vacuum step of a blank, which is the same stack with a layer of HfO₂, less this stack's.", "check_against_measurements": "This method missed its check: for six elements, differences between mean shifts were 0.32 V off, where 0.25 was allowed and predicting no change gives 0.44. That supports a large change's direction, and not its size. The other quantities are unchecked. No measured shift was compared for B. No measured shift was compared for Zr.", "limits": "There is no silicon channel, gate metal or fixed charge, and the layer was put at the interface by hand. The potentials have no explicit long-range electrostatics. PET-MAD's energies favour large dipoles more than r²SCAN's do, so it probably exaggerates differences between layers. The slab's free faces can set its gap. The melt's height is fixed by an assumed volume for each oxide, which the added thickness mostly repeats.", "note": "This is one small glass. Its step scatters from glass to glass by 0.6 to 1.2 V, depending on the layer, so only the mean of many is a prediction. A state's shares are as the DFT code divides it among the atoms, and another division would give other shares.", "zero_of_the_shifts": "The blank only adds HfO₂ to HfO₂, which should shift nothing, yet its vacuum step lies 0.26 ± 0.05 V from that of the stack with no layer, for an unknown cause. So the zero of these shifts is unsure by about that much, and those from the blank were mostly more negative than the measured ones. This layer's mean shift is negative from the blank and positive from the stack with no layer, so the calculation doesn't show which way it moves a threshold.", "threshold_shift_of_all_cells_V": {"mean": -0.126, "standard_error": 0.064, "cells": 127, "mean_from_the_stack_with_no_layer": 0.138}, "r2SCAN": {"vacuum_step_hafnia_less_silica_eV": -1.292, "slab_gap_eV": 4.316, "highest_filled_state_shares": {"O": 0.95, "Si": 0.0, "Hf": 0.05, "B": 0.0, "Zr": 0.0}, "lowest_empty_state_shares": {"O": 0.31, "Si": 0.02, "Hf": 0.09, "B": 0.03, "Zr": 0.56}, "threshold_shift_V": -0.17, "largest_force_left_eV_per_angstrom": 0.107, "dopants": {"B": {"effective_coordination_number": 2.98, "oxygen_bond_angstrom": 1.371, "share_of_its_oxygens_on_Si": 0.08, "share_of_its_oxygens_on_Hf": 0.67}, "Zr": {"effective_coordination_number": 4.8, "oxygen_bond_angstrom": 2.04, "share_of_its_oxygens_on_Si": 0.43, "share_of_its_oxygens_on_Hf": 0.48}}, "Si_O_Si_bridges": 44, "oxygens_on_one_Si": 8, "O_O_bonds": 0}, "structure_from_the_learned_potentials": {"cell_angstrom": [10.5, 10.5, 29.0], "elements": "O Si O O O O O O O O O O O Si Si Si O O Si Si O O O O Si Si O Si Si O Si O Si O O O O Si O Si Si O O O Si O O O O O Si O O O O O O O Si O Si O Si O O Si Si Si Si O O O Hf O O Hf Hf O O O O O O O O O O O O Hf O O O Hf O Hf O O O O O O Hf O Hf O O Hf Hf Hf O O Hf O O O Hf Hf O O O O Hf O Hf Hf O Hf O Hf O Hf O O Hf Hf O O O Hf O O O Hf O O O O O B O O Zr Zr O O B O B O Zr B O O Zr O", "tags": "0110011100010000110011011111000110010011100000101001011000011110001100111112112222211121222111121121222111221121222211221121212211222112221112121111111111111111111111", "positions_angstrom": [[9.02, 7.674, 6.116], [6.713, 6.349, 14.228], [2.914, 7.319, 10.934], [6.569, 7.898, 8.726], [5.704, 0.952, 7.768], [1.638, 6.668, 13.286], [6.71, 6.283, 12.616], [2.297, 1.589, 10.034], [7.184, 9.766, 6.178], [5.627, 4.313, 5.55], [6.888, 3.154, 7.435], [9.008, 3.293, 12.647], [9.786, 10.264, 6.076], [10.114, 6.482, 6.454], [3.222, 9.884, 6.396], [6.782, 3.162, 5.807], [9.703, 8.06, 12.749], [10.388, 5.159, 15.655], [4.653, 4.762, 6.816], [9.652, 3.538, 6.091], [5.547, 5.982, 10.346], [0.447, 7.368, 10.351], [3.261, 10.345, 7.948], [5.567, 2.695, 9.803], [5.544, 5.445, 11.859], [1.892, 7.834, 9.796], [1.903, 9.457, 9.801], [9.72, 7.237, 11.362], [9.175, 4.836, 8.713], [6.327, 1.685, 5.316], [5.993, 0.391, 6.244], [7.289, 10.04, 10.31], [5.098, 8.846, 13.656], [0.166, 2.249, 5.949], [3.303, 5.57, 6.392], [9.86, 5.702, 12.113], [5.41, 5.811, 7.782], [2.508, 6.942, 6.808], [5.951, 9.192, 12.34], [5.155, 2.617, 11.36], [7.777, 8.755, 9.443], [2.224, 7.022, 8.401], [3.272, 8.268, 6.316], [9.987, 6.098, 8.046], [8.67, 9.215, 6.607], [1.891, 0.118, 5.775], [8.444, 7.673, 10.474], [4.352, 3.371, 7.653], [5.655, 1.17, 11.812], [10.084, 5.055, 5.644], [0.534, 0.724, 6.479], [9.689, 4.211, 10.096], [1.067, 7.062, 6.097], [7.906, 8.324, 16.526], [5.917, 3.878, 12.019], [8.748, 9.251, 8.228], [8.274, 3.358, 5.235], [9.363, 3.619, 7.674], [5.638, 2.512, 8.241], [3.606, 2.84, 11.76], [6.762, 10.483, 11.791], [4.069, 5.681, 12.526], [10.005, 4.076, 11.668], [4.597, 10.316, 5.676], [0.81, 0.624, 8.108], [6.348, 6.304, 8.982], [2.131, 2.211, 11.548], [3.021, 6.933, 12.492], [2.168, 0.381, 8.998], [7.698, 5.417, 8.977], [10.492, 1.371, 13.977], [1.008, 3.39, 11.707], [2.124, 10.416, 19.678], [0.514, 8.938, 20.18], [5.403, 8.78, 17.945], [2.159, 0.822, 23.332], [0.461, 2.236, 17.984], [9.09, 5.893, 18.186], [3.908, 7.221, 23.764], [3.908, 10.028, 23.705], [7.407, 10.03, 23.712], [7.41, 1.971, 23.763], [3.909, 4.779, 23.71], [8.018, 3.16, 15.648], [2.264, 2.304, 19.003], [4.932, 9.991, 14.75], [9.149, 4.825, 21.756], [9.805, 9.108, 17.732], [9.157, 7.547, 21.949], [9.158, 0.825, 23.335], [5.657, 10.073, 21.751], [2.318, 6.311, 19.006], [2.188, 9.202, 17.92], [5.818, 10.078, 19.387], [2.055, 1.156, 16.948], [2.159, 6.073, 23.337], [5.286, 6.369, 19.059], [10.208, 8.192, 15.681], [9.148, 10.074, 21.75], [8.985, 3.253, 18.023], [7.406, 4.781, 23.718], [5.658, 4.825, 21.755], [5.66, 0.824, 23.336], [4.534, 6.636, 16.855], [5.615, 4.384, 19.446], [0.212, 0.79, 19.388], [3.908, 1.969, 23.762], [0.409, 3.41, 22.237], [8.441, 4.95, 16.515], [2.279, 4.4, 19.418], [2.156, 4.821, 21.754], [3.856, 4.19, 17.905], [3.91, 8.659, 22.234], [2.159, 2.294, 21.945], [5.659, 7.546, 21.951], [2.156, 10.07, 21.749], [3.524, 7.734, 18.453], [9.144, 4.6, 19.605], [0.406, 10.029, 23.702], [0.409, 7.221, 23.762], [7.436, 8.877, 20.121], [7.728, 0.558, 18.874], [0.409, 8.658, 22.232], [9.994, 1.043, 16.708], [7.409, 3.414, 22.239], [0.899, 10.098, 16.441], [7.41, 7.223, 23.765], [3.909, 3.41, 22.236], [0.385, 3.726, 20.014], [7.486, 1.797, 17.264], [0.41, 1.97, 23.761], [9.157, 6.075, 23.34], [5.661, 2.297, 21.951], [7.41, 3.834, 20.148], [9.235, 9.766, 19.615], [5.66, 6.074, 23.34], [9.159, 2.298, 21.948], [0.407, 4.779, 23.708], [3.803, 8.797, 20.104], [3.968, 2.023, 17.695], [3.98, 3.666, 20.24], [2.158, 7.544, 21.947], [5.974, 2.856, 18.172], [7.408, 8.664, 22.237], [1.103, 4.171, 17.461], [5.749, 5.199, 14.769], [6.553, 5.385, 17.357], [3.722, 8.148, 13.289], [5.653, 0.637, 17.348], [9.22, 8.476, 16.665], [2.239, 5.165, 15.6], [7.934, 0.502, 12.753], [10.364, 6.821, 14.15], [6.293, 9.549, 16.163], [6.097, 7.844, 14.58], [7.559, 0.575, 15.611], [1.132, 0.654, 13.699], [1.884, 0.997, 12.593], [5.546, 6.244, 17.696], [1.464, 10.142, 14.54], [8.633, 1.838, 14.041], [1.109, 4.832, 16.249], [8.232, 6.156, 14.807], [4.066, 0.664, 19.372], [4.155, 4.635, 15.859], [4.191, 2.713, 15.813]]}, "structure_after_r2SCAN": {"cell_angstrom": [10.5, 10.5, 29.0], "elements": "O Si O O O O O O O O O O O Si Si Si O O Si Si O O O O Si Si O Si Si O Si O Si O O O O Si O Si Si O O O Si O O O O O Si O O O O O O O Si O Si O Si O O Si Si Si Si O O O Hf O O Hf Hf O O O O O O O O O O O O Hf O O O Hf O Hf O O O O O O Hf O Hf O O Hf Hf Hf O O Hf O O O Hf Hf O O O O Hf O Hf Hf O Hf O Hf O Hf O O Hf Hf O O O Hf O O O Hf O O O O O B O O Zr Zr O O B O B O Zr B O O Zr O", "tags": "0110011100010000110011011111000110010011100000101001011000011110001100111112112222211121222111121121222111221121222211221121212211222112221112121111111111111111111111", "positions_angstrom": [[9.02, 7.674, 6.116], [7.247, 6.342, 14.152], [3.132, 7.405, 10.936], [6.569, 7.898, 8.726], [5.704, 0.952, 7.768], [1.972, 6.76, 13.247], [7.097, 6.233, 12.54], [2.371, 1.641, 9.958], [7.184, 9.766, 6.178], [5.627, 4.313, 5.55], [6.888, 3.154, 7.435], [9.24, 3.426, 12.657], [9.786, 10.264, 6.076], [10.114, 6.482, 6.454], [3.222, 9.884, 6.396], [6.782, 3.162, 5.807], [9.929, 8.156, 12.738], [11.036, 5.324, 15.65], [4.653, 4.762, 6.816], [9.652, 3.538, 6.091], [5.643, 5.981, 10.388], [0.584, 7.403, 10.35], [3.261, 10.345, 7.948], [5.708, 2.731, 9.793], [5.825, 5.443, 11.89], [2.029, 7.854, 9.82], [1.976, 9.482, 9.839], [9.855, 7.32, 11.355], [9.175, 4.836, 8.713], [6.327, 1.685, 5.316], [5.993, 0.391, 6.244], [7.329, 10.086, 10.253], [5.521, 8.824, 13.744], [0.166, 2.249, 5.949], [3.303, 5.57, 6.392], [10.083, 5.8, 12.081], [5.41, 5.811, 7.782], [2.508, 6.942, 6.808], [6.268, 9.236, 12.394], [5.296, 2.653, 11.343], [7.796, 8.757, 9.443], [2.224, 7.022, 8.401], [3.272, 8.268, 6.316], [9.987, 6.098, 8.046], [8.67, 9.215, 6.607], [1.891, 0.118, 5.775], [8.552, 7.737, 10.484], [4.352, 3.371, 7.653], [5.699, 1.17, 11.788], [10.084, 5.055, 5.644], [0.534, 0.724, 6.479], [9.733, 4.259, 10.092], [1.067, 7.062, 6.097], [8.605, 8.424, 16.504], [6.122, 3.858, 12.036], [8.748, 9.251, 8.228], [8.274, 3.358, 5.235], [9.363, 3.619, 7.674], [5.638, 2.512, 8.241], [3.749, 2.978, 11.634], [6.901, 10.573, 11.748], [4.398, 5.763, 12.609], [10.187, 4.192, 11.629], [4.597, 10.316, 5.676], [0.81, 0.624, 8.108], [6.348, 6.304, 8.982], [2.288, 2.319, 11.446], [3.37, 7.025, 12.496], [2.168, 0.381, 8.998], [7.698, 5.417, 8.977], [10.764, 1.369, 13.915], [1.179, 3.501, 11.61], [2.959, 10.561, 19.652], [1.397, 9.089, 20.148], [6.202, 8.89, 17.946], [3.074, 0.976, 23.306], [1.279, 2.392, 17.984], [9.802, 6.048, 18.152], [4.822, 7.375, 23.738], [4.822, 10.182, 23.679], [8.321, 10.184, 23.686], [8.324, 2.125, 23.737], [4.823, 4.932, 23.684], [8.656, 3.23, 15.662], [3.121, 2.461, 18.959], [5.431, 9.936, 14.889], [10.063, 4.979, 21.73], [10.535, 9.196, 17.721], [10.072, 7.7, 21.923], [10.072, 0.978, 23.309], [6.571, 10.227, 21.725], [3.123, 6.441, 18.979], [2.994, 9.34, 17.889], [6.661, 10.19, 19.396], [2.75, 1.268, 16.96], [3.073, 6.227, 23.311], [6.056, 6.489, 19.02], [10.867, 8.321, 15.641], [10.062, 10.228, 21.724], [9.789, 3.428, 17.984], [8.321, 4.934, 23.692], [6.572, 4.978, 21.729], [6.574, 0.977, 23.31], [5.265, 6.751, 16.821], [6.514, 4.526, 19.409], [1.064, 0.95, 19.409], [4.823, 2.123, 23.736], [1.324, 3.563, 22.211], [9.145, 5.013, 16.524], [3.16, 4.543, 19.419], [3.07, 4.974, 21.728], [4.676, 4.307, 17.888], [4.825, 8.812, 22.208], [3.074, 2.448, 21.919], [6.573, 7.7, 21.925], [3.07, 10.223, 21.723], [4.314, 7.875, 18.433], [10.025, 4.778, 19.564], [1.321, 10.182, 23.676], [1.324, 7.375, 23.736], [8.316, 8.995, 20.098], [8.564, 0.718, 18.956], [1.324, 8.812, 22.206], [10.666, 1.169, 16.817], [8.323, 3.568, 22.213], [1.584, 10.234, 16.467], [8.324, 7.376, 23.739], [4.824, 3.564, 22.21], [1.263, 3.873, 19.982], [8.343, 1.846, 17.26], [1.325, 2.123, 23.735], [10.072, 6.229, 23.314], [6.575, 2.45, 21.924], [8.31, 4.006, 20.124], [10.091, 9.916, 19.615], [6.574, 6.228, 23.314], [10.073, 2.452, 21.922], [1.322, 4.933, 23.682], [4.682, 8.917, 20.08], [4.827, 2.161, 17.712], [4.883, 3.804, 20.209], [3.073, 7.697, 21.921], [6.822, 2.958, 18.173], [8.322, 8.817, 22.21], [1.853, 4.336, 17.415], [6.339, 5.174, 14.73], [7.274, 5.479, 17.321], [4.112, 8.179, 13.365], [6.504, 0.729, 17.384], [9.918, 8.583, 16.652], [2.899, 5.342, 15.528], [8.09, 0.698, 12.622], [10.744, 6.97, 14.116], [6.966, 9.607, 16.151], [6.641, 7.833, 14.531], [8.226, 0.631, 15.574], [1.467, 0.767, 13.656], [2.137, 1.116, 12.509], [6.276, 6.351, 17.656], [1.958, 10.361, 14.537], [8.935, 1.914, 13.958], [1.784, 5.009, 16.208], [8.766, 6.182, 14.748], [4.904, 0.789, 19.377], [4.77, 4.726, 15.858], [4.858, 2.792, 15.822]]}, "run_times": ["melt and quench of 2 cells with the learned potential PET-MAD, 64 runs (166 atoms): 2,030 to 6,661 s each on 4 vCPUs (AMD EPYC, Intel Xeon).", "r²SCAN relaxation, 127 runs (166 atoms): 93 to 760 s each on 16 vCPUs (AMD EPYC, Intel Xeon).", "HSE06 single point, 4 runs (166 atoms): 392 to 608 s each on 16 vCPUs (AMD EPYC)."]}